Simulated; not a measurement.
{"formula": "CrSeS", "space_group": "P-6m2", "property": "band gap and magnetic moments under pressure", "method": {"name": "r²SCAN+rVV10, from cells of slightly less and more volume with the shape and atoms relaxed, at 0 K", "program": "dft", "known_error": "In our tests of r²SCAN on nine mostly stiff crystals without moments, the gap's dE/d ln V was on average 1.0 eV from the measured one and its dE/dP 7 meV per GPa, though a soft crystal's error per GPa can be many times that, and those tests say nothing of a magnet's slopes."}, "notes": ["Its molecules, chains or layers are only weakly bound to one another, so the modulus, and any slope per GPa, is rough.", "The remaining notes are on the crystal's structure and ground state.", "r²SCAN+rVV10 can choose the wrong magnetic order, or give one to a crystal that really has none."], "caution": "Some of these results are doubtful; see the notes after them.", "values": {"gap_slope_with_pressure_meV_per_GPa": 21.9, "gap_slope_with_log_volume_eV": -0.68, "least_direct_gap_slope_with_log_volume_eV": -0.77, "log_moment_slope_with_log_volume": 0.65, "hydrostatic_bulk_modulus_GPa": 30.9}, "structure": {"cell": {"a": 3.211, "c": 12.511}, "sites": [["Cr", "1a", 0, 0, 0], ["Cr", "1b", 0, 0, 0.5], ["Se", "2h", "1/3", "2/3", 0.1274], ["S", "2i", "2/3", "1/3", 0.3855]], "relaxed_in": "r²SCAN+rVV10", "starting_structure": "a calculated one from the Open Quantum Materials Database"}, "ground_state": {"method": "r²SCAN+rVV10", "program": "dft", "energy_above_hull_meV_per_atom": 214, "band_gap_eV": 0.06, "magnetic_order": "antiferromagnetic"}, "notes_on_the_results": {"notes": ["With 1% less and more volume (steps of 0.01 in ln V), and the shape and atoms relaxed, in the same magnetic order, the pressure changes by +0.33 and −0.29 GPa, which is a bulk modulus of 30.9 GPa. Each 1% of volume changes a by 0.11% and c by 0.77%.", "The r²SCAN+rVV10 gap changes by +7 meV when squeezed and by −6 meV when stretched, so dE/d ln V is −0.68 eV and dE/dP is 21.9 meV per GPa.", "The least direct gap changes by +8 meV when squeezed and by −7 meV when stretched, so its dE/d ln V is −0.77 eV and its dE/dP is 24.8 meV per GPa.", "The integral of the spin density's size, which is 0.83 μB per atom, changes by −0.68% when squeezed and by +0.62% when stretched, so d ln m/d ln V is 0.65.", "A slope of under 1 eV in the volume is within the method's error, so even its sign is unsure.", "The remaining notes are on the crystal's structure and ground state.", "A non-collinear magnetic order, of which none was calculated, is likely to be lower.", "In its magnetic order, a distortion strains the crystal by up to 0.6% and shifts atoms by up to 0.01 Å, which is averaged out in the structure that is given.", "Calculated moments can open a gap as narrow as this crystal's in one that is really a metal, as r²SCAN's do in TaSe₂, though a real gap may also be wider."]}, "run_times": {"this_property": ["r²SCAN+rVV10 relaxation in a fixed cell, 6 runs (24 atoms, 210 k-points, spin-polarised): from 56 s (1 step) to 2.8 min (5 steps) on 16 vCPUs, summing to 11 min.", "r²SCAN+rVV10 single point with band energies, 3 runs (24 atoms, 210 k-points, spin-polarised): from 2.7 min to 3.2 min (both of those: bands at 134 k-points) on 16 vCPUs (Intel Xeon), summing to 8.8 min.", "Together these used 5.2 vCPU-hours."]}}